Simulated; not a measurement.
{"formula": "MoSe2", "space_group": "P-6m2", "property": "phonon spectrum", "method": {"name": "harmonic phonons by finite displacements in r²SCAN+rVV10", "program": "Our DFT code for the forces and phonopy 4.13 for the interpolation, with our own scripts for the force constants and sums", "known_error": "In our tests of r²SCAN, 11 of 136 crystals with a measured structure had an imaginary mode, and in 7 crystals whose lowest mode was at 20i to 73i cm⁻¹, VASP's lay within 9 cm⁻¹ of it."}, "notes": ["The force constants are from frozen waves at 4 distinct wavevectors, on a superlattice that is at least 6 Å across.", "The LO–TO splitting is from Born charges and ε∞ found by perturbation theory in our DFT code with r²SCAN.", "The zone's boundary is listed only where a wave doubles the cell.", "The dispersion's lines are in the reciprocal axes of the conventional cell, and run from Γ up to the wave that doubles the primitive cell. A point with * is interpolated, which is least sure for the lowest branches, and can make a real mode imaginary. At ζ = 0 the longitudinal modes have their shift for that direction. On a superlattice under 10 Å across, a low mode with * can be off by half or more, as one was in our test of HfVGe.", "A negative frequency is an imaginary one."], "caution": "Some of these results are doubtful; see the notes after them.", "structure": {"cell": {"a": 3.304, "c": 20.25}, "sites": [["Mo", "1a", 0, 0, 0], ["Mo", "2h", "1/3", "2/3", 0.3233], ["Se", "2g", 0, 0, 0.2414], ["Se", "2g", 0, 0, 0.4051], ["Se", "2h", "1/3", "2/3", 0.0819]], "relaxed_in": "r²SCAN+rVV10", "starting_structure": "a calculated one from the Alexandria database"}, "values": {"has_imaginary_modes": true, "most_imaginary_frequency_cm-1": -10, "most_imaginary_at": "A", "highest_frequency_cm-1": 355, "optical_frequencies_at_gamma_cm-1": [4, 4, 22, 22, 33, 38, 168, 168, 169, 169, 169, 169, 244, 245, 247, 287, 287, 287, 287, 287, 287, 353, 355, 355], "frequencies_at_zone_boundary_cm-1": {"A": [-10, -10, 12, 12, 19, 21, 21, 22, 41, 168, 168, 168, 168, 169, 169, 244, 246, 247, 287, 287, 287, 287, 287, 287, 354, 355, 355], "L": [108, 110, 111, 134, 135, 140, 161, 163, 163, 184, 184, 185, 204, 204, 208, 221, 222, 223, 282, 282, 282, 294, 295, 295, 297, 297, 297], "M": [109, 109, 111, 133, 137, 139, 161, 162, 164, 184, 184, 185, 202, 206, 207, 222, 222, 223, 282, 282, 282, 294, 295, 295, 297, 297, 297]}, "dispersion_cm-1": {"(ζ, 0, 0)": {"ζ = 0": [0, 0, 0, 4, 4, 22, 22, 33, 38, 168, 168, 169, 169, 169, 169, 244, 245, 247, 287, 287, 287, 287, 287, 291, 353, 355, 355], "ζ = 1/4*": [75, 75, 79, 81, 85, 85, 120, 120, 121, 176, 177, 177, 193, 195, 196, 224, 225, 226, 285, 285, 285, 297, 298, 299, 326, 327, 327], "ζ = 1/2": [109, 109, 111, 133, 137, 139, 161, 162, 164, 184, 184, 185, 202, 206, 207, 222, 222, 223, 282, 282, 282, 294, 295, 295, 297, 297, 297]}, "(ζ, ζ, 0)": {"ζ = 0": [0, 0, 0, 4, 4, 22, 22, 33, 38, 168, 168, 169, 169, 169, 169, 244, 245, 247, 287, 287, 287, 287, 287, 291, 353, 355, 355], "ζ = 1/3*": [140, 142, 142, 153, 154, 155, 162, 162, 163, 195, 197, 197, 199, 200, 201, 204, 204, 205, 279, 279, 279, 290, 290, 290, 296, 296, 297], "ζ = 1/2": [109, 109, 111, 133, 137, 139, 161, 162, 164, 184, 184, 185, 202, 206, 207, 222, 222, 223, 282, 282, 282, 294, 295, 295, 297, 297, 297]}, "(0, 0, ζ)": {"ζ = 0": [0, 0, 0, 4, 4, 22, 22, 33, 38, 168, 168, 169, 169, 169, 169, 244, 245, 247, 287, 287, 287, 287, 287, 287, 354, 355, 355], "ζ = 1/4*": [-8, -8, 10, 10, 10, 21, 21, 28, 40, 168, 168, 168, 168, 169, 169, 244, 245, 247, 287, 287, 287, 287, 287, 287, 354, 355, 355], "ζ = 1/2": [-10, -10, 12, 12, 19, 21, 21, 22, 41, 168, 168, 168, 168, 169, 169, 244, 246, 247, 287, 287, 287, 287, 287, 287, 354, 355, 355]}}, "density_of_states": {"bin_width_cm-1": 20, "percent_of_modes": [0, 1, 2, 3, 4, 7, 8, 7, 6, 12, 12, 5, 0, 1, 25, 4, 2, 1], "percent_imaginary": "<0.1"}, "mean_frequency_cm-1": null, "zero_point_energy_meV_per_atom": null, "vibrational_entropy_J_per_K_mol_atoms": null, "isochoric_heat_capacity_J_per_K_mol_atoms": null}, "measured": ["Measured on MoSe2 (bilayer, P63/mmc): highest zone-centre phonon 354 cm⁻¹ (few layers, 2 layers, 4 K, near-resonant Raman).", "Measured on MoSe2 (monolayer, P63/mmc): highest zone-centre phonon 355.1 cm⁻¹ (monolayer, 4 K, near-resonant Raman).", "Measured on MoSe2 (2H, P63/mmc): highest zone-centre phonon 353 cm⁻¹ (few layers, film, 2 layers, 300 K, confocal Raman)."], "ground_state": {"method": "r²SCAN+rVV10", "program": "our DFT code", "energy_above_hull_meV_per_atom": 8, "magnetic_order": "none"}, "notes_on_the_results": {"notes": ["There are imaginary modes at 1 of the 4 wavevectors that were calculated. The lowest calculated mode is 10i cm⁻¹ at A. It has 62% of its kinetic energy on Se and 38% on Mo, and moves the atoms mostly perpendicular to c. So the crystal would probably distort at 0 K, unless zero-point motion prevents it. Heat can make such a structure stable, which harmonic phonons can't show.", "The optical frequencies at Γ are without the shift of the longitudinal modes, which takes none above the highest.", "The sums over the modes don't count as values, since they need every mode to be real. With every imaginary mode taken as a real one of the same size, the sums over the zone give a mean frequency of 204 cm⁻¹, a zero-point energy of 38.0 meV per atom, and at 298 K an entropy of 28.8 and a heat capacity of 22.8 J/(K·mol of atoms). The lowest gap in the spectrum runs from 247 to 279 cm⁻¹.", "The remaining notes are on the crystal's structure and ground state.", "The crystal lies 8 meV per atom above another structure of this formula, one from the Materials Project in space group R3m.", "At its size, the gap in r²SCAN+rVV10 is typically 20 to 40% too narrow, by our tests, and can be under half the real one."]}, "run_times": {"this_property": ["Our DFT code, r²SCAN+rVV10 single point (9 atoms, 200 k-points): 23 s on 4 vCPUs (AMD EPYC).", "Our DFT code, r²SCAN+rVV10 single point, 33 runs: from 16 s (9 atoms, 200 k-points) to 47 s (18 atoms, 100 k-points) on 16 vCPUs (AMD EPYC), summing to 17 min.", "Our DFT code, r²SCAN DFPT permittivity and Born charges with their ground state (9 atoms, 128 k-points, further k-points of its own for the field's response): 21 s on 16 vCPUs (AMD EPYC).", "phonopy, phonon spectrum and thermal properties from given force constants (9 atoms): 2 s on 4 vCPUs (AMD EPYC).", "phonopy, phonon density of states from given force constants (9 atoms): 2 s on 4 vCPUs (AMD EPYC).", "phonopy, phonon dispersion from given force constants (9 atoms): 1 s on 4 vCPUs (AMD EPYC).", "Together these used 4.6 vCPU-hours."]}}